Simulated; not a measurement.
{"formula": "SrC2", "space_group": "Immm", "property": "refractive index and optical absorption", "method": {"name": "r²SCAN by independent particles, moved to HSE06's gap, without excitons, local fields, phonons or spin–orbit coupling", "program": "dft", "known_error": "In our tests on 54 crystals with direct gaps over 1.2 eV, it missed the refractive index measured below the gap by 3% on average, while Abbe numbers were about a quarter too high, and absorption near the edge was often only half the measured."}, "notes": ["Local fields, which are strong in a molecule or a molecular ion, would lower the index most along its bonds, and can halve the birefringence.", "The onsets share the error of HSE06's gap. In our tests on 150 semiconductors to which it gave 1 to 4 eV, HSE06 missed the measured gap by 0.3 eV on average, and was up to about 1 eV too narrow in ionic ones.", "The remaining notes are on the crystal's structure and ground state.", "The gap in r²SCAN is typically 20 to 30% too narrow, by our tests."], "values": {"refractive_index_at_long_wavelengths": 1.87, "electronic_permittivity": 3.49, "refractive_index_at_589_nm": 1.92, "refractive_index_at_589_nm_by_polarisation": {"along a": 1.8, "along b": 2.12, "along c": 1.81}, "birefringence_at_long_wavelengths": 0.286, "birefringence_at_589_nm": 0.323, "abbe_number": 25, "onset_of_direct_absorption_at_1_per_μm_eV": 4.28, "onset_above_band_gap_eV": 0.36, "onset_of_direct_absorption_at_10_per_μm_eV": 4.73, "direct_absorption_at_589_nm_per_μm": 0, "efficiency_of_an_ideal_solar_cell_0.5_μm_thick_by_direct_absorption_percent": 0.0}, "structure": {"cell": {"a": 4.078, "b": 5.068, "c": 5.685}, "sites": [["Sr", "2a", 0, 0, 0], ["C", "4h", 0, 0.1234, 0.5]], "relaxed_in": "r²SCAN", "starting_structure": "a calculated one from the Alexandria database"}, "ground_state": {"method": "r²SCAN", "program": "dft", "energy_above_hull_meV_per_atom": 16, "magnetic_order": "none"}, "notes_on_the_results": {"notes": ["Every transition is moved up by 0.76 eV, which makes the least direct gap 4.17 eV, as in HSE06. The band gap in HSE06 is 3.92 eV, and without phonons nothing is absorbed between the two.", "The transition across r²SCAN's least direct gap, at Γ, is forbidden or nearly so: its Kane energy 2|p|²/m is under 0.01 eV. The first transition at that point whose mean Kane energy is 1 eV or more lies 0.09 eV higher.", "Some polarisation reaches 1 per μm at 4.25 eV, and at 4.62 eV all of them do, a spread of 0.37 eV. By axis, it is first reached at 4.62 eV along a, 4.25 eV along b and 4.48 eV along c.", "Up to 11 eV, the mean ε₂, smoothed by 0.1 eV, has peaks of 5.8 at 6.9 eV and 3.4 at 9.5 eV.", "The remaining notes are on the crystal's structure and ground state.", "Another structure of this formula, one from the Materials Project in space group C2/c, lies 9 meV per atom below the crystal."]}, "run_times": {"this_property": ["HSE06 single point with band energies, 2 runs (3 atoms, 192 k-points): 6 s (bands at 1 k-point) and 10 s (bands at 3 k-points) on 16 vCPUs (AMD EPYC).", "r²SCAN single point with independent-particle optics (3 atoms, 288 k-points, 144-point k-mesh for the optics, 27 bands, k·p interpolation between the k-points): 15 s on 4 vCPUs (AMD EPYC).", "r²SCAN single point with independent-particle optics (3 atoms, 288 k-points, 1 k-point for the optics, 12 empty bands): 6 s on 4 vCPUs (Intel Xeon).", "Together these used 5.7 vCPU-minutes."]}}